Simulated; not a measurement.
{"formula": "Pd5Pt2Zn4", "space_group": "C2/m", "property": "optical response and colour of a metal", "method": {"name": "r²SCAN", "program": "dft", "known_error": "In our tests on 21 metals, its reflectance near 633 nm missed the measured one by 4 percentage points in the median, but by 19 to 28 in copper, TiN and AuAl₂, and in an earlier test by 38 in VN."}, "notes": ["The spectrum is that of independent particles, without local fields or spin–orbit coupling. The free electrons' damping isn't calculated, but taken as 0.1 eV. The transitions between bands are smeared by 0.1 eV, and their lifetimes, which would smooth peaks and dips, are left out.", "A reflectance is a flat surface's at normal incidence, and the colour is that of its mirror reflection in daylight. They and ε are means over polarisations. The film is free-standing and has that mean ε, and the sunlight is AM1.5G. The sphere is far smaller than the wavelength, and a value for a range is a mean over photon energy.", "The lowest plasmon is taken as the first energy at which ε₁ rises through zero with an ε₂ under 2, or under 5 if that zero is sharp."], "values": {"unscreened_plasma_energy_of_free_electrons_eV": 4.86, "least_unscreened_plasma_energy_over_polarisations_eV": 4.02, "polarisation_of_plasmon_and_onset": "in the direction in which the crystal conducts best", "lowest_plasmon_eV": null, "interband_onset_eV": null, "reflectance_percent": {"450 nm": 54, "550 nm": 59, "633 nm": 62, "650 nm": 62}, "permittivity_at_633_nm": {"ε1": -7.8, "ε2": 18}, "interband_ε2": {"0.5 eV": 69, "0.75 eV": 41, "1 eV": 34, "1.25 eV": 29, "1.5 eV": 24, "2 eV": 17, "3 eV": 10, "5 eV": 5.7}, "plasmonic_quality_−ε1/ε2_at_633_nm": 0.44, "colour_CIELAB": {"L*": 81, "a*": 0, "b*": 5, "C*": 5}, "sunlight_absorbed_by_an_opaque_piece_percent": 34, "daylight_through_a_10_nm_film_percent": 27, "width_of_hyperbolic_range_eV": 0.0, "absorption_of_a_small_sphere_in_water_um2_per_um3": {"400 to 700 nm": 20, "700 to 1350 nm": 4.7}, "mean_interband_ε2_from_800_to_2500_nm": 36}, "structure": {"cell": {"a": 8.942, "b": 3.982, "c": 9.031, "beta": 100.1}, "sites": [["Pd", "2a", 0, 0, 0], ["Pd", "4i", 0.2835, 0, 0.9018], ["Pd", "4i", 0.361, 0, 0.554], ["Pt", "4i", 0.0765, 0, 0.6468], ["Zn", "4i", 0.1943, 0, 0.2803], ["Zn", "4i", 0.4484, 0, 0.1741]], "relaxed_in": "r²SCAN", "starting_structure": "a calculated one from the Alexandria database"}, "ground_state": {"method": "r²SCAN", "program": "dft", "energy_above_hull_meV_per_atom": 62, "magnetic_order": "none"}, "notes_on_the_results": {"notes": ["The free electrons' plasma energy is 4.86 eV (5.5 along b, 5.0 at 20° from a and 4.0 at 31° from c). The plasmon is given for light polarised in the direction in which the crystal conducts best. That polarisation's ε₁ first rises through zero at 4.91 eV, but with an ε₂ of 5.6 that is too damped to count as a plasmon. That polarisation has no plasmon up to 24 eV.", "For light polarised in the direction in which the crystal conducts best, the ε₂ of the transitions between bands is already over 1 at 0.3 eV, the lowest energy that is looked at, so no onset is given.", "The absorption of a small sphere of it in water has no strong, clear peak between 0.5 and 5 eV, but rises to 69 μm² per μm³ by 5 eV. The sphere's plasmon needs ε₁ near −3.5 and a small ε₂.", "From 4.51 eV to 5.76 eV, ε₁ is negative for one polarisation and positive for another, and that is the widest of several such stretches. But to count as hyperbolic it has to be larger in size than ε₂ in both, and no such range is 0.05 eV wide. Within that stretch it comes nearest at 5.40 eV, where ε is −0.67 + 5.3i perpendicular to the ab plane and 0.57 + 6.0i along a."]}, "run_times": {"this_property": ["r²SCAN single point with independent-particle optics (11 atoms, 384 k-points, 192-point k-mesh for the optics, 173 bands, k·p interpolation between the k-points): 39 s on 16 vCPUs (AMD EPYC)."]}}